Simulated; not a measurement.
{"formula": "Ti2GeO6", "space_group": "P4_2/mnm", "property": "band gap", "method": {"name": "HSE06, without phonons or spin–orbit coupling, but for the values that name the coupling", "program": "dft", "known_error": "In our tests on 25 oxides of early transition metals to which it gave 2 to 4 eV, HSE06 missed the measured gap, mostly an edge of absorption, by 0.4 eV on average, and was usually too wide."}, "values": {"band_gap_eV": 2.98, "gap_type": "direct", "valence_top_at": "Γ", "conduction_bottom_at": "Γ", "least_direct_gap_eV": 2.98, "band_gap_with_spin_orbit_eV": 2.98}, "structure": {"cell": {"a": 4.534, "c": 8.807}, "sites": [["Ti", "4e", 0, 0, 0.3344], ["Ge", "2a", 0, 0, 0], ["O", "4f", 0.2996, 0.2996, 0], ["O", "8j", 0.3077, 0.3077, 0.3385]], "relaxed_in": "r²SCAN", "starting_structure": "a calculated one from the Alexandria database"}, "ground_state": {"method": "r²SCAN", "program": "dft", "energy_above_hull_meV_per_atom": 34, "band_gap_eV": 1.77, "magnetic_order": "none"}, "notes_on_the_results": {"notes": ["Spin–orbit coupling doesn't change the gap in r²SCAN on this structure, and so is taken not to change HSE06's."]}, "run_times": {"this_property": ["HSE06 single point with band energies (18 atoms, 75 k-points, bands at 1 k-point): 26 s on 16 vCPUs (AMD EPYC).", "r²SCAN+SOC single point with band energies (18 atoms, 75 k-points, with a search for the band edges over many further k-points): 8 s on 16 vCPUs (AMD EPYC).", "Together these used 9.1 vCPU-minutes.", "Of these, the runs added for a study of the band edges with spin–orbit coupling (methods run: r²SCAN+SOC) used 2.1 vCPU-minutes.", "A calculation may also rest on runs that weren't added for it."]}}